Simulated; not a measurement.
{"formula": "Sr8Fe2Ru2O13", "space_group": "C2/m", "property": "magnetic ground state among collinear orders", "method": {"name": "r²SCAN+U (U = 2.5 eV on Fe)", "program": "dft", "known_error": "On oxides and halides with a U in our tests, it told rightly whether a magnet has a net moment or is an antiferromagnet in 158 of 184, missed measured ordered moments by 0.3 μB on average, and gave an order to 10 of 11 that really have none. Its competing phases and elements may have used any of our builds. Put on one zero, their energies agreed within 0.13 meV per atom in nine of ten, but about one magnetic run in fifty ended in another state."}, "notes": ["The moments are spins alone, and a site's is that within a sphere whose radius is about 0.4 of its atom's shortest bond. That holds only a third to three quarters of a 4d or 5d ion's spin.", "A label such as O4 counts that element's sites, in the structure's order."], "caution": "Some of these results are doubtful; see the notes after them.", "structure": {"cell": {"a": 11.691, "b": 12.908, "c": 5.385, "beta": 114.85}, "sites": [["Sr", "8j", 0.1229, 0.347, 0.8687], ["Sr", "8j", 0.1262, 0.1456, 0.3725], ["Fe", "4i", 0.1243, 0, 0.8734], ["Ru", "4i", 0.3766, 0, 0.6308], ["O", "2a", 0, 0, 0], ["O", "2b", 0, 0.5, 0], ["O", "2c", 0, 0, 0.5], ["O", "4i", 0.2669, 0, 0.2491], ["O", "8j", 0.1235, 0.337, 0.3702], ["O", "8j", 0.1369, 0.1556, 0.8636]], "relaxed_in": "r²SCAN+U (U = 2.5 eV on Fe)", "starting_structure": "a calculated one from the Alexandria database"}, "values": {"magnetic_order": "antiferromagnetic", "kind_of_order_is_decided_in_this_method": true, "net_moment_μB_per_formula_unit": 0.0, "site_moments_μB": {"Fe": [3.69, -3.69], "Ru": [0.95, -0.95], "O4": [0.07, -0.07], "O6": [0.11, -0.11]}, "list_of_orders": [{"order": "spins opposed in none of the Ru–Ru pairs at 3.65 Å, half of the Fe–Ru pairs at 3.66 Å, all of the Fe–Fe pairs at 3.75 Å, all at 3.92 Å, none of the Ru–Ru pairs at 3.93 Å and all of the Fe–Fe pairs at 6.90 Å (1.2 μB on Ru)", "energy_meV_per_magnetic_atom": -75}, {"order": "spins opposed in none of the Ru–Ru pairs at 3.65 Å, none of the Fe–Ru pairs at 3.66 Å, all of the Fe–Fe pairs at 3.75 Å, all at 3.92 Å, none of the Ru–Ru pairs at 3.93 Å and half of the Fe–Fe pairs at 6.90 Å (1.3 μB on Ru)", "energy_meV_per_magnetic_atom": -74}, {"order": "spins opposed in none of the Ru–Ru pairs at 3.65 Å, all of the Fe–Ru pairs at 3.66 Å, all of the Fe–Fe pairs at 3.75 Å, all at 3.92 Å, none of the Ru–Ru pairs at 3.93 Å and half of the Fe–Fe pairs at 6.90 Å", "energy_meV_per_magnetic_atom": -61}, {"order": "spins opposed in all of the Ru–Ru pairs at 3.65 Å, all of the Fe–Ru pairs at 3.66 Å, all of the Fe–Fe pairs at 3.75 Å, all at 3.92 Å, all of the Ru–Ru pairs at 3.93 Å and none of the Fe–Fe pairs at 6.90 Å", "energy_meV_per_magnetic_atom": -13.6}, {"order": "the ground state's order (spins opposed in all of the Ru–Ru pairs at 3.65 Å, all of the Fe–Ru pairs at 3.66 Å, all of the Fe–Fe pairs at 3.75 Å, all at 3.92 Å, all of the Ru–Ru pairs at 3.93 Å and all of the Fe–Fe pairs at 6.90 Å)", "energy_meV_per_magnetic_atom": -13.3}, {"order": "parallel spins (1.3 μB on Ru)", "energy_meV_per_magnetic_atom": 0}, {"order": "Fe opposed to Ru (spins opposed in none of the Ru–Ru pairs at 3.65 Å, all of the Fe–Ru pairs at 3.66 Å, none of the Fe–Fe pairs at 3.75 Å, none at 3.92 Å, none of the Ru–Ru pairs at 3.93 Å and none of the Fe–Fe pairs at 6.90 Å)", "energy_meV_per_magnetic_atom": 23}]}, "ground_state": {"method": "r²SCAN+U", "program": "dft", "energy_above_hull_meV_per_atom": 73}, "notes_on_the_results": {"notes": ["By their coarse meshes of k-points, the list's energies can be several meV off.", "Spins are opposed in all of the Fe–Fe pairs at 3.69 Å and in all of the Fe–Ru pairs at 3.69 Å. The spins form alternating (100) layers, 2.7 Å apart. The pairs that O bridges at over 140° are Fe–O–Fe at 3.69 Å (180°) and 3.85 Å (180°), all opposed; Ru–O–Ru at 3.81 Å (180°), all opposed; and Fe–O–Ru at 3.90 Å (169°), all opposed.", "This is the lowest state found from 27 collinear starts. The list's distances and energies, per Fe or Ru atom, are from rougher runs with fewer k-points, on the structure relaxed from parallel spins. With the two compared states relaxed and with the full k-points, this state lies 109 meV per Fe or Ru atom below parallel spins. The order that is lowest in the list ends 1.4 meV per Fe or Ru atom above this one. The list leaves out further states, from −34 up. In the list, the states at 0 and +23 are metals.", "This order ends lower than in the list, after a relaxation that strains the crystal by up to 2.1% and shifts atoms by up to 0.06 Å.", "The crystal has moments on Ru, which has no U, and in our tests on such compounds the gap in r²SCAN+U was typically a third of HSE06's.", "The ground state leaves out spin–orbit coupling, which is strong on Ru, and can change or remove the moments, and with them the order and any gap."]}}